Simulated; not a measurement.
{"formula": "Nd3S4", "space_group": "I-43d", "property": "surface energy and work function", "of": {"face": "(2 1 1)", "terminations": ["S, with S at 0.52 Å and Nd at 0.96 Å beneath it as cut", "S, with Nd at 1.04 Å beneath it as cut"]}, "method": {"name": "r²SCAN on a slab", "program": "our DFT code", "known_error": "In our r²SCAN tests, work functions were 0.2 eV too low on average and up to 0.7 (37 faces of 16 crystals), and five elements' mean surface energies within 21% of measurement; compounds' are untested."}, "notes": ["The surface stress is rough: in our test on one face of a metal, it went from 0.8 to 1.9 N/m with the mesh and the thickness.", "The cut parts a slightly buckled plane of atoms, and a face that ends in the whole plane can have very different values.", "The cut breaks 22.1 Nd–S (2.89 to 3.06 Å) bonds per nm², for the two new faces together.", "The slab's two sides differ, so its energy and stress are their means, and any pair of numbers is in the order of the terminations.", "The slab is bare and stoichiometric. A learned potential (PET-OMat) chose its cut and starting positions, from which r²SCAN relaxed it, with its middle held. A reconstruction may have been missed, and no other thickness was tried.", "The remaining notes are on the crystal's structure and ground state.", "Nd is calculated as trivalent, with its 4f electrons held in the core, so their moment and levels are left out. Its PAW file is pslibrary's, regenerated with an added f projector that was set by agreement with VASP."], "caution": "The crystal's structure or ground state is in some doubt; see the notes after the results.", "structure": {"cell": {"a": 8.588}, "sites": [["Nd", "12a", 0.375, 0, 0.25], ["S", "16c", 0.0739, 0.0739, 0.0739]], "relaxed_in": "r²SCAN", "starting_structure": "a calculated one from the Materials Project", "slab": {"atoms": 42, "thickness_A": 10.5, "surface_cell": {"a": 7.44, "b": 12.15, "gamma": 90.0}}}, "values": {"mean_surface_energy_J_per_m2": 0.71, "work_function_eV": [3.89, 3.18], "mean_tensile_surface_stress_averaged_over_directions_N_per_m": 0.9, "outer_atoms_move_out_from_slab_middle_A": [{"S": -0.12}, {"S": -0.12}]}, "ground_state": {"method": "r²SCAN", "program": "our DFT code", "energy_above_hull_meV_per_atom": 39, "magnetic_order_without_4f_moments": "none"}, "notes_on_the_results": {"notes": ["Another cut of this face gives 0.75 J/m², as the mean of its two sides.", "The remaining notes are on the crystal's structure and ground state.", "Learned potentials relaxed some other structures of this formula and put them higher, and DFT didn't calculate them, so one may still be lower."]}, "run_times": {"this_property": ["The learned potential PET-OMat, first guess at the structure, which DFT may not use (14 atoms): 9 s on 4 vCPUs (Intel Xeon).", "The learned potential PET-OMat, screening and relaxations of candidate slabs, 3 runs (at most 112 atoms): from 53 s (1 face) to 3.2 min (9 faces) on 16 vCPUs, summing to 5.1 min.", "Our DFT code, r²SCAN relaxation in a fixed cell, 7 runs (cell with vacuum): from 42 s (28 atoms, 25 k-points, 6 steps) to 5.1 min (42 atoms, 25 k-points, 8 steps) on 16 vCPUs, summing to 12 min.", "Our DFT code, r²SCAN single point, 10 runs: from 29 s (14 atoms, 784 k-points) to 4.0 min (42 atoms, 40 k-points, cell with vacuum) on 16 vCPUs, summing to 17 min.", "Our DFT code, r²SCAN single point (14 atoms, 704 k-points): 3.2 min on 4 vCPUs (Intel Xeon).", "Together these used 9.4 vCPU-hours.", "These runs were for 7 cuts of its faces together."]}}